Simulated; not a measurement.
{"subject": "Diffusion of one N adatom on Al(111)", "series": ["Adatoms on Al(111), in which the adatom changes", "N adatoms on metals' close-packed faces, in which the substrate's metal changes"], "substrate": "The cell has Al₆₄ and one adatom, in 11.28 × 11.28 Å at 60°, and is 22.4 Å high. It was cut from the fcc crystal (a = 3.990 Å in r²SCAN+rVV10), with close-packed rows along x, and its lowest 32 atoms are held. The clean slab was relaxed in each semilocal method, also from one random shake, which found nothing lower by over 0.02 eV. No other reconstruction was tried, whatever the real face does.", "method": {"r²SCAN+rVV10": "Plane-wave PAW in the DFT code, with a cutoff of 510 eV (the middle of a smooth one), 3 × 3 k-points centred on Γ, Gaussian smearing of 0.15 eV extrapolated to zero, and a dipole correction. Sites and saddles were run without spin, unless a test of each found a lower magnetic state. Each site and saddle is converged to 0.03 eV/Å on DFT's own forces, and each saddle's DFT curvature along its path is negative or nearly zero, unless a doubt says otherwise. Forces had an SCF tolerance of 1e-6 eV an atom, which is looser than the default. Each energy had the default, and the program's search for lower electronic states.", "PBEsol": "Converged in the same way at its own lattice constant (+0.6%), with a cutoff of 510 eV. Its points began at r²SCAN+rVV10's, and it had no search of its own for other sites or paths.", "RPBE": "Converged in the same way at its own lattice constant (+1.9%), with a cutoff of 510 eV. Its points began at r²SCAN+rVV10's, and it had no search of its own for other sites or paths.", "search": "The learned potential PET-MAD-S v1.6.0, corrected to this case's 12 r²SCAN+rVV10 points, proposed the structures. From 6 unlike places it found 2 sites and traced 2 paths between sites. Exchange with the surface's atoms isn't covered. Every energy here is DFT's, but which sites a saddle joins, and the stability of each point in other directions, rest on that corrected potential.", "left_out": "The energies have no zero-point or thermal part, and no spin–orbit coupling. The cell is neutral, and the surface has no defects but those named."}, "known_errors": ["Against 87 measured barriers on flat faces, mostly of metals, r²SCAN+rVV10's median error is 26% (0.08 eV), more often too high than too low, which misses our mark of 20%. Between cases that share an adatom or a substrate and differ by over 0.1 eV, it has the right order in 169 of 186 pairs, with a mean error of 47% of the mean difference. The measurements have errors too, and those of different laboratories sometimes differ severalfold. On the 67 that all three have, the median errors are 25% in r²SCAN+rVV10, 26% in PBEsol and 19% in RPBE.", "Against 26 measured adsorption energies of metal atoms, nearly all on metals, r²SCAN+rVV10's median error is 26% (0.53 eV; always guessing the measured median gives 15%), and it binds too strongly in 21. That misses our mark of 10%.", "A harder search from other starts, begun on another potential, was made for 24 random cases of this sort. It changed none of 31 barriers by over 0.03 eV, and 2 more had a value in only one of the searches. Rearranged structures are only met by chance, and it met one over 0.1 eV below the usual search's lowest in 1 of those cases. In one its lowest site was 1.6 eV (20%) higher.", "In 15 random cases on flat metals, two more layers with a finer k-mesh and more vacuum changed barriers by a mean of 0.01 eV (2% of their mean size) and at most 0.03 eV, and adsorption energies by a mean of 0.04 eV (1% or less of their mean size) and at most 0.14 eV. In 1 case the larger cell gave no barrier. In one more the two cells' lowest sites were unlike structures, 2.8 eV apart.", "In 11 random cases on flat metals, a wider cell changed barriers by a mean of 0.01 eV (3% of their mean size) and at most 0.07 eV, and adsorption energies by a mean of 0.04 eV (1% of their mean size) and at most 0.11 eV. In one more the two cells' lowest sites were unlike structures, 1.1 eV apart."], "meanings": "An adsorption energy is from the clean slab and the free atom, and is negative where the atom binds. A barrier for hopping is the highest saddle on the lowest route that was found from the adatom's lowest site to a copy of it, less that site's energy. A structure counts as rearranged, and not as a site, if an atom of the slab has left its place, or if the adatom lies over 2 Å below where it would touch the slab from above (by covalent radii).", "energies_eV": {"barrier for hopping, in the easiest direction": {"r²SCAN+rVV10": 0.816, "PBEsol": 0.733, "RPBE": 0.79}, "adsorption energy": {"r²SCAN+rVV10": -6.308, "PBEsol": -6.838, "RPBE": -6.065}}, "agreement_between_methods": ["The barrier for hopping spans 0.083 eV among these 3 methods, or 11% of their mean size.", "The adsorption energy spans 0.773 eV among these 3 methods, or 12% of their mean size.", "They agree on the sign of each energy that more than one of them gives."], "rates_per_second": {"about": "At 25, 100, 250 and 400 °C, for crossing one copy of that saddle from the site that its barrier counts from, by transition-state theory with no tunnelling or recrossing. Every method takes r²SCAN+rVV10's prefactors, which treat the adatom alone, on a held slab, as a quantum harmonic oscillator. The prefactors haven't been checked against measurements, and an error of 0.1 eV in a barrier changes a rate 49-fold at 25 °C and 5.6-fold at 400 °C.", "hopping, in the easiest direction": {"prefactor": "2.3e13, 2.1e13, 2.0e13, 1.9e13 (from vibrations of 12.7, 18.3 and 18.3 THz at the site, and 10.0 and 22.9 THz across the saddle)", "r²SCAN+rVV10": "3.7e-1, 2.0e2, 2.7e5, 1.5e7", "PBEsol": "9.4e0, 2.7e3, 1.7e6, 6.3e7", "RPBE": "1.0e0, 4.5e2, 4.9e5, 2.3e7", "fastest_over_slowest": "25, 13, 6.3, 4.2"}}, "routes_in_r²SCAN+rVV10": {"barrier for hopping, in the easiest direction": "Routes of this height span the whole plane. On the corrected potential one of them has 2 moves, of 1.6 and 1.6 Å, and advances by (2.8, 0.0) Å."}, "sites_and_saddles_in_r²SCAN+rVV10": {"lowest site": {"place": "an fcc hollow (above no atom of the second layer)", "nearest_neighbours_A": "3 Al at 1.83", "height_over_the_clean_slab's_outermost_atom_A": 0.81, "most_displaced_atom_of_the_slab": "Al, by 0.11 Å", "adatom's_Hirshfeld_moment_muB": 0.0, "change_in_the_work_function_eV": 0.09, "atoms_around_the_adatom_A": "N 0.00 0.00 0.00; Al 0.00 1.69 -0.71; Al -1.46 -0.84 -0.71; Al 1.46 -0.84 -0.71; Al -2.88 1.66 -0.88; Al 2.88 1.66 -0.88; Al 0.00 -3.32 -0.88; Al 1.42 0.82 -3.13; Al -1.42 0.82 -3.13; Al 0.00 -1.64 -3.13"}, "saddle of the hop": {"energy_over_the_lowest_site_eV": 0.816, "place": "a bridge", "nearest_neighbours_A": "2 Al at 1.82, 1 Al at 2.14", "height_over_the_clean_slab's_outermost_atom_A": 0.57, "most_displaced_atom_of_the_slab": "Al, by 0.37 Å", "adatom's_Hirshfeld_moment_muB": 0.0, "change_in_the_work_function_eV": 0.01, "adatom's_rough_share_of_the_motion_along_the_path": 0.85, "atoms_around_the_adatom_A": "N 0.00 0.00 0.00; Al 1.73 0.04 -0.57; Al -1.73 0.04 -0.57; Al 0.00 -2.08 -0.46; Al 0.00 2.19 -0.53; Al 0.00 -0.78 -2.96; Al -1.43 1.64 -2.89; Al 1.43 1.64 -2.89; Al -2.85 -2.45 -0.56; Al 2.85 -2.45 -0.56; Al -2.85 2.51 -0.57; Al 2.85 2.51 -0.57; Al 2.83 -0.81 -2.90; Al -2.83 -0.81 -2.90"}, "other site 1": {"energy_over_the_lowest_site_eV": 0.171, "place": "an hcp hollow (above an atom of the second layer)", "nearest_neighbours_A": "3 Al at 1.83", "height_over_the_clean_slab's_outermost_atom_A": 0.55, "most_displaced_atom_of_the_slab": "Al, by 0.13 Å", "adatom's_Hirshfeld_moment_muB": 0.0, "change_in_the_work_function_eV": 0.02, "atoms_around_the_adatom_A": "N 0.00 0.00 0.00; Al -1.52 0.88 -0.52; Al 0.00 -1.75 -0.52; Al 1.52 0.88 -0.52; Al 0.00 0.00 -2.91; Al 2.91 -1.68 -0.59; Al 0.00 3.36 -0.59; Al -2.91 -1.68 -0.59; Al 1.41 2.43 -2.86; Al 2.81 0.00 -2.86; Al 1.40 -2.44 -2.86; Al -1.41 2.43 -2.86; Al -1.40 -2.44 -2.86; Al -2.81 0.00 -2.86"}}, "clean_surface": {"work_function_eV": {"r²SCAN+rVV10": 4.14, "PBEsol": 4.09, "RPBE": 3.94}}, "free_atom": {"moment_muB": {"r²SCAN+rVV10": 3.0, "PBEsol": 3.0, "RPBE": 3.0}}, "run_times": ["r²SCAN+rVV10 relaxation of a bulk metal in the DFT code (1 atoms): 7 s on 8 vCPUs (AMD EPYC).", "r²SCAN+rVV10 relaxation of a clean slab (64 atoms): 74 s on 16 vCPUs (AMD EPYC).", "search for sites and paths on the learned potential PET-MAD-S v1.6.0 (65 atoms): 120 s on 8 vCPUs (Intel Xeon).", "r²SCAN+rVV10 single points that steer the search in the DFT code, 2 runs (65 atoms): 20 to 61 s each on 16 vCPUs (Intel Xeon, Intel Xeon 6975P-C).", "search for sites and paths on the learned potential PET-MAD-S v1.6.0, corrected to the DFT points so far, 3 runs (65 atoms): 119 to 187 s each on 8 vCPUs (AMD EPYC, Intel Xeon).", "r²SCAN+rVV10 points that settle a minimum, and its search for lower states, in the DFT code, 2 runs (65 atoms): 118 to 268 s each on 16 vCPUs (AMD EPYC, AMD EPYC 9755).", "r²SCAN+rVV10 points that settle a saddle, and its search for lower states, in the DFT code (65 atoms): 135 s on 16 vCPUs (AMD EPYC).", "r²SCAN+rVV10 single point of a clean slab, with the search for lower states, in the DFT code (64 atoms): 131 s on 16 vCPUs (AMD EPYC).", "r²SCAN+rVV10 states of a free atom in the DFT code (1 atoms): 41 s on 8 vCPUs (AMD EPYC).", "r²SCAN+rVV10 single points for the adatom's vibrations in the DFT code, 2 runs (65 atoms): 130 to 147 s each on 16 vCPUs (Intel Xeon).", "PBEsol relaxation of a bulk metal in the DFT code (1 atoms): 5 s on 8 vCPUs (AMD EPYC).", "PBEsol relaxation of a clean slab, 2 runs (64 atoms): 7 to 40 s each on 16 vCPUs (AMD EPYC).", "PBEsol single point of a clean slab, with the search for lower states, in the DFT code (64 atoms): 74 s on 16 vCPUs (AMD EPYC).", "PBEsol states of a free atom in the DFT code (1 atoms): 15 s on 8 vCPUs (AMD EPYC).", "PBEsol points that settle a minimum, and its search for lower states, in the DFT code, 2 runs (65 atoms): 71 to 176 s each on 16 vCPUs (AMD EPYC, AMD EPYC 9755).", "PBEsol points that settle a saddle, and its search for lower states, in the DFT code (65 atoms): 112 s on 16 vCPUs (Intel Xeon 6975P-C).", "RPBE relaxation of a bulk metal in the DFT code (1 atoms): 6 s on 8 vCPUs (AMD EPYC).", "RPBE relaxation of a clean slab, 2 runs (64 atoms): 7 to 44 s each on 16 vCPUs (AMD EPYC).", "RPBE single point of a clean slab, with the search for lower states, in the DFT code (64 atoms): 72 s on 16 vCPUs (AMD EPYC).", "RPBE states of a free atom in the DFT code (1 atoms): 16 s on 8 vCPUs (AMD EPYC).", "RPBE points that settle a minimum, and its search for lower states, in the DFT code, 2 runs (65 atoms): 105 to 132 s each on 16 vCPUs (Intel Xeon).", "RPBE points that settle a saddle, and its search for lower states, in the DFT code (65 atoms): 148 s on 16 vCPUs (AMD EPYC)."]}